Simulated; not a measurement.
{"formula": "Fe10OF19", "space_group": "Amm2", "property": "band gap", "method": {"name": "HSE06, without phonons or spin–orbit coupling", "program": "dft", "known_error": "In our tests on 44 magnetic insulators of 3d metals, HSE06 missed the measured gap, mostly an edge of absorption, by 0.7 eV on average, and was usually too wide."}, "notes": ["Whether the gap is direct is left open, since the calculated cell is nearly 5 copies of a smaller one, whose bands it folds together.", "The remaining notes are on the crystal's structure and ground state.", "r²SCAN+U can choose the wrong magnetic order, or give one to a crystal that really has none."], "structure": {"cell": {"a": 16.276, "b": 6.745, "c": 6.63}, "sites": [["Fe", "2a", 0, 0, 0], ["Fe", "2b", 0.5, 0, 0.4616], ["Fe", "4c", 0.0925, 0, 0.4602], ["Fe", "4c", 0.1975, 0, 0.9608], ["Fe", "4c", 0.2969, 0, 0.4611], ["Fe", "4c", 0.3991, 0, 0.9615], ["O", "2a", 0, 0, 0.2744], ["F", "2a", 0, 0, 0.6937], ["F", "4c", 0.1924, 0, 0.6577], ["F", "4c", 0.1977, 0, 0.2614], ["F", "4c", 0.3988, 0, 0.2618], ["F", "4c", 0.3984, 0, 0.661], ["F", "4e", 0.5, 0.2014, 0.9614], ["F", "8f", 0.0947, 0.19, 0.9718], ["F", "8f", 0.298, 0.2012, 0.96]], "relaxed_in": "r²SCAN+U (U = 2.5 eV on Fe)", "starting_structure": "a calculated one from the Materials Project"}, "values": {"band_gap_eV": 1.8, "gap_type": null, "least_direct_gap_eV": null, "sizes_of_the_largest_moments_within_atomic_spheres_μB": {"Fe": 3.89, "O": 0.13}}, "ground_state": {"method": "r²SCAN+U", "program": "dft", "energy_above_hull_meV_per_atom": 14, "band_gap_eV": 1.2, "magnetic_order": "ferrimagnetic"}, "run_times": {"this_property": ["HSE06 single point with band energies (30 atoms, 30 k-points, bands at 7 k-points, spin-polarised): 5.6 min on 16 vCPUs (Intel Xeon)."]}}